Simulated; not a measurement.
{"formula": "PrCo2B2C", "space_group": "I4/mmm", "property": "electric field gradients and quadrupole couplings", "method": {"name": "r²SCAN", "program": "our DFT code", "known_error": "In our tests on 74 crystals, none a known magnet or with a U, 83 quadrupole couplings lay typically 10% from the measured ones, but small ones can be far off, and in four salts with nearly degenerate d orbitals Fe's Mössbauer splittings were mostly 1.6 to 3 times too large."}, "notes": ["The gradients are for atoms at rest. Vzz is the tensor's principal value of largest size. A coupling is the size of eQVzz/h, for the isotope's tabulated quadrupole moment Q (Stone, IAEA, INDC(NDS)-0833, 2021).", "The gradients are those of the magnetic state, whose order, uneven filling of the orbitals or slight distortion can give a site a gradient or an asymmetry that the structure's symmetry forbids. Where it makes a site's atoms differ, the largest is given. An NQR line leaves out the hyperfine field of that order, which would split it.", "In our tests on five metals of lanthanides with 4f in the core, each relaxed in both codes, our DFT code's and VASP's gradients at atoms other than the lanthanide and Pt differed by up to a quarter, and small ones and their asymmetries by more.", "Any hyperfine field from the 4f moments of Pr is left out.", "The remaining notes are on the crystal's structure and ground state.", "Pr is calculated as trivalent, with its 4f electrons held in the core, so their moment and levels are left out. Its PAW file is pslibrary's, regenerated with an added f projector that was set by agreement with VASP.", "r²SCAN puts the magnetic metals Cr, Fe and Co too low in energy beside many of their compounds, so one that has been made can seem unstable, most of all where that element is among its competing phases.", "r²SCAN can give a metal moments that are too large, or that the real one lacks, and can choose the wrong order."], "caution": "Some of these results are doubtful; see the notes after them.", "values": {"sites": {"Pr": {"Vzz_1e21_V_per_m2": null}, "Co": {"Vzz_1e21_V_per_m2": 5.07, "asymmetry": 0.0, "isotope": "59Co", "quadrupole_coupling_size_MHz": 51.5, "highest_NQR_line_MHz": 11.0}, "B": {"Vzz_1e21_V_per_m2": -1.08, "asymmetry": 0.0, "Vzz_axis": "along c (towards a neighbouring C)", "isotope": "11B", "quadrupole_coupling_size_MHz": 1.06, "highest_NQR_line_MHz": 0.531}, "C": {"Vzz_1e21_V_per_m2": -1.96, "asymmetry": 0.0}}}, "structure": {"cell": {"a": 3.657, "c": 10.328}, "sites": [["Pr", "2a", 0, 0, 0], ["Co", "4d", 0, 0.5, 0.25], ["B", "4e", 0, 0, 0.3542], ["C", "2b", 0, 0, 0.5]], "relaxed_in": "r²SCAN", "starting_structure": "a calculated one from the Materials Project"}, "ground_state": {"method": "r²SCAN", "program": "our DFT code", "energy_above_hull_meV_per_atom": 86, "magnetic_order_without_4f_moments": "antiferromagnetic"}, "notes_on_the_results": {"notes": ["In 10²¹ V/m², Vzz comes out as +11.6 (asymmetry 0.00) at Pr. That isn't given as a value, since the 4f electrons are frozen as a round shell, which leaves out their own gradient.", "By Löwdin's projections, B's p orbital along the axis of Vzz holds 0.95 electrons, and the two across it 0.88 each on average. These counts move charge from anions to cations, so they compare only between sites with like neighbours, and to about 0.03 electron. In our tests an imbalance of under 0.2 electron followed the gradient poorly.", "At Co and C, a coarser mesh of k-points may change the gradient by up to a quarter, or by 0.04 × 10²¹ V/m² where it is small."]}, "run_times": {"this_property": ["Our DFT code, r²SCAN single point with electric field gradients, 2 runs (12 atoms, spin-polarised): 28 s (726 k-points) and 39 s (1,296 k-points) on 16 vCPUs (AMD EPYC).", "Our DFT code, r²SCAN single point (12 atoms, 726 k-points, spin-polarised): 62 s on 16 vCPUs (Intel Xeon).", "Together these used 34 vCPU-minutes."]}}